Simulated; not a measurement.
{"formula": "Au7Zn", "space_group": "Fm-3m", "property": "electric field gradients and quadrupole couplings", "method": {"name": "r²SCAN", "program": "dft", "known_error": "These runs use's own PAW data, which differ from the ground state's."}, "notes": ["The gradients are for atoms at rest. Vzz is the tensor's principal value of largest size. A coupling is the size of eQVzz/h, for the isotope's tabulated quadrupole moment Q (Stone, IAEA, INDC(NDS)-0833, 2021). A site's number counts its element's sites in the structure's order.", "Spin–orbit coupling is left out, which can move the gradients at and beside Au. In our tests it moved some heavy elements' by next to nothing, and Bi's in Bi₂Se₃ by over half."], "values": {"sites": {"Au1": {"Vzz_1e21_V_per_m2": 0.0}, "Au2": {"Vzz_1e21_V_per_m2": 8.71, "asymmetry": 0.14, "Vzz_axis": "along ⟨110⟩ (towards a neighbouring Zn)", "isotope": "197Au", "quadrupole_coupling_size_MHz": 115, "highest_NQR_line_MHz": 57.8}, "Zn": {"Vzz_1e21_V_per_m2": 0.0}}}, "structure": {"cell": {"a": 8.189}, "sites": [["Au", "4a", 0, 0, 0], ["Au", "24d", 0, 0.25, 0.25], ["Zn", "4b", 0.5, 0.5, 0.5]], "relaxed_in": "r²SCAN", "starting_structure": "a calculated one from the Alexandria database"}, "ground_state": {"method": "r²SCAN", "program": "dft", "energy_above_hull_meV_per_atom": 20, "magnetic_order": "none"}, "notes_on_the_results": {"notes": ["By Löwdin's projections in the DFT code, Au2's d orbitals hold 9.78 electrons, and dxy + dx²−y² − (dxz + dyz)/2 − dz² is 0.00, with z along the axis of Vzz. These counts move charge from anions to cations, so they compare only between sites with like neighbours, and to about 0.03 electron. A positive imbalance makes Vzz more positive, but uneven p orbitals, which aren't counted, often outweigh it.", "The gradient at Au2 is less sure than the known error says. Those of linear gold(I) were 11 to 38% too small, and those of square-planar gold(III) up to 1.9 mm/s off, most of all where the measured one is near zero."]}, "run_times": {"this_property": ["r²SCAN single point with electric field gradients (8 atoms, 14×14×14 k-mesh): 45 s on 4 vCPUs (Intel Xeon).", "r²SCAN single point with electric field gradients on a coarser k-mesh as a check (8 atoms, 11×11×11 k-mesh): 9 s on 4 vCPUs (AMD EPYC).", "r²SCAN single point (8 atoms, 9×9×9 k-mesh): 12 s on 4 vCPUs (AMD EPYC).", "Together these used 4.4 vCPU-minutes."]}}